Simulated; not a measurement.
{"formula": "Zr3N4", "space_group": "I-43d", "property": "point defect", "of": {"defect": "interstitial Zr"}, "method": {"name": "HSE06 supercell at one k-point, with the atoms held where r²SCAN left them after a search in PBEsol, and corrected for its size", "program": "VASP 6.6.1, with our DFT code for the band gap and the permittivities, and pydefect 0.10.1 for the correction", "known_error": "This sort of defect wasn't checked systematically, but donors' levels deeper than 0.1 eV were 0.3 eV from measured ones on average, and anion vacancies' 0.5 eV."}, "notes": ["Where Zr has a partly filled d or f shell, its levels are less sure, since its structures and spins are r²SCAN's, and a hybrid too can misplace such a shell.", "Only the nearest neighbours are listed, so longer bonds may be left out.", "A shallow level's depth isn't the hybrid's own, since the model takes its mass and permittivity from the study in r²SCAN.", "The remaining notes are on the crystal's structure and ground state.", "The measured crystal that matches it was made under high pressure, and may be only metastable at normal pressure.", "A real form can lie above another if it is made at high pressure or temperature. DFT can also misrank two forms, as r²SCAN puts rutile above anatase, and hcp Co above bcc."], "caution": "The crystal's structure or ground state is in some doubt; see the notes after the results.", "values": {"host_band_gap_eV": 1.56, "stable_charges": [4, 2, 1, 0], "transition_levels": [{"charges": "+4/+2", "above_valence_band_eV": 0.95, "below_conduction_band_eV": 0.61}, {"charges": "+2/+1", "above_valence_band_eV": 1.55, "below_conduction_band_eV": 0.01, "kind": "shallow donor"}, {"charges": "+1/0", "above_valence_band_eV": 1.56, "below_conduction_band_eV": 0.0, "kind": "shallow donor"}]}, "structure": {"cell": {"a": 6.776}, "sites": [["Zr", "12a", 0.375, 0, 0.25], ["N", "16c", 0.0647, 0.0647, 0.0647]], "relaxed_in": "r²SCAN", "starting_structure": "a measured one from the Crystallography Open Database"}, "ground_state": {"method": "r²SCAN", "program": "our DFT code", "energy_above_hull_meV_per_atom": 61, "magnetic_order": "none"}, "notes_on_the_results": {"notes": ["Charges from +4 to −2 were calculated, in a supercell of 56 atoms whose images lie 9.6 Å apart. There, at one mean-value k-point, away from Γ, VASP relaxed 18 defect structures with PBEsol, and then, with r²SCAN, the best at each charge that the defect held. A relaxation stops, often at its first step in the second functional, once it is predicted to gain under 4 meV more in the first or 8 meV in the second, and that gain is counted. One that runs out of steps may have up to 50 meV left. The size correction (after Kumagai and Oba) uses a static permittivity of 44.", "VASP then ran HSE06 on five of the defect's structures and on the perfect cell, with the atoms held. Those are the states that were stable in r²SCAN or might become so, and the hybrid hasn't tested any other charge. The valence-band top is the perfect cell's highest level, moved by r²SCAN's step from its k-point to the true top, and the gap of 1.6 eV is HSE06's by our DFT code.", "As the Fermi level rises through the gap, the defect's charge goes from +4 to +2, then +1, then 0. (+4/+2) lies 0.95 eV above the valence-band top and 0.61 eV below the conduction-band bottom. It takes more than one electron at once (negative U), and there the charge +3 lies 0.14 eV higher. (+2/+1) is shallow: no deeper state of its electron was found, and a hydrogen-like model with a calculated band mass of 0.43 free-electron masses binds it by roughly 0.012 eV. (+1/0) is shallow: no deeper state of its electron was found, and a hydrogen-like model with a calculated band mass of 0.43 free-electron masses binds it by under 0.01 eV. No negative state was found to be stable in the gap.", "Counting from the valence-band top, the study from r²SCAN's energies, in the same gap, has (+4/+2) at 0.97 eV; (+2/+1) at 1.55 eV; (+1/0) not settled.", "At a charge of +4, it has 4 N at 1.84 to 2.19 Å and 1 Zr at 2.25 Å, and one Zr atom has moved 1.1 Å away from it. At a charge of +2, it has 4 N at 1.99 to 2.28 Å, and one Zr atom has moved 1.1 Å away from it.", "The remaining notes are on the crystal's structure and ground state.", "The crystal lies 61 meV per atom above another structure of this formula, one from the Materials Project in space group Pnma.", "At its size, the gap in r²SCAN is typically 20 to 40% too narrow, by our tests, and can be under half the real one."]}, "run_times": {"this_property": ["Our DFT code, r²SCAN single point (14 atoms, 4×4×4 k-mesh): 8 s on 4 vCPUs (AMD EPYC).", "Our DFT code, HSE06 single point with band energies (14 atoms, 5×5×5 k-mesh, bands at 1 k-point): 42 s on 16 vCPUs (AMD EPYC).", "Our DFT code, r²SCAN single point with band energies (14 atoms, 5×5×5 k-mesh, bands at 4 k-points): 7 s on 4 vCPUs (AMD EPYC).", "Our DFT code, r²SCAN DFPT Γ-point phonons, permittivity and Born charges with their ground state (14 atoms, 6×6×6 k-mesh, further k-points of its own for the field's response): 42 s on 16 vCPUs (AMD EPYC).", "pydefect, finite-size charge corrections, 25 runs: 2 to 3 s each on 4 vCPUs, summing to 57 s.", "Its runs, timed or not, include those on the perfect crystal, and the semilocal search for the defect's structures."]}}